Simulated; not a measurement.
{"formula": "SiC", "space_group": "F-43m", "property": "a dopant's or impurity's charge states, levels and formation energy", "of": {"defect": "Re on Si's site"}, "series": ["Guests on Si's site in SiC (F-43m)", "Re on Si's site in different crystals"], "results": {"r²SCAN": {"method": {"name": "r²SCAN supercell at one k-point, searched from several starting structures in PBEsol, corrected for its size, and set against HSE06's band edges, with the energies of the states that are stable or nearly so from a larger supercell of 144 atoms", "program": "VASP 6.6.1 for the supercells and the alignment of the band edges, and our DFT code for the host's permittivities, gap in HSE06 and competing phases, with our own scripts for the search, the relaxations and the size correction", "known_error": "As it's run here, against 33 measured levels of 4d and 5d metals on a site (21 in Si or Ge), this method was 0.18 eV off on average, or 14% of the gap (35% at worst), and mostly too high, where guessing mid-gap is 26% off. Any that it didn't find in the gap (5) count as at its edge. That passed our mark. The tests of the method as it's run here weren't blind: the calculation, and our rules for which values count, were refined after results on those cases had been seen, though nothing was fitted to them. Formation energies were checked only for 8 interstitial 3d metals in Si, and were 0.43 eV (16%) from measured ones on average, and mostly too low.", "formation_energies": "They are VASP's, all lowered by 0.14 eV, which is our DFT code's difference from it on single points at a charge of +1, each with its own elements. That is because VASP's PAW files here are lighter."}, "values": {"host_band_gap_in_HSE06_eV": 2.23, "stable_charges": [3, 2, 1, 0], "transition_levels": [{"charges": "+3/+2", "above_valence_band_eV": 0.05, "below_conduction_band_eV": 2.17}, {"charges": "+2/+1", "above_valence_band_eV": 0.48, "below_conduction_band_eV": 1.75}, {"charges": "+1/0", "above_valence_band_eV": 2.22, "below_conduction_band_eV": 0.01}], "formation_energy_with_fermi_level_at_valence_band_top_eV": {"+3": 1.76, "+2": 1.81, "+1": 2.29, "0": 4.51, "-1": 7.32}, "formation_energy_with_fermi_level_in_mid_gap_eV": 3.4, "growth_for_these_energies": {"favours_the_defect": "most", "chemical_potentials_from_elements_at_0_K_eV": {"Re": -0.13, "Si": -0.59}, "in_equilibrium_with": ["elemental C", "solid Re₂C from the Materials Project"]}, "unpaired_electrons": {"+3": 0, "+2": 1, "+1": 2, "0": 1}, "capture_of_a_carrier": {"charge_before": 2, "captures": "electron", "zero_phonon_line_eV": 1.75, "relaxation_energy_eV": 0.32, "mean_phonon_energy_meV": 96, "huang_rhys_factor": 3.3, "classical_barrier_to_nonradiative_capture_eV": 1.63, "emission_peak_if_radiative_eV": 1.43, "emission_width_at_300_K_eV": 0.42}}, "bader_charges": {"method": "Bader's partition of r²SCAN's density in our DFT code, on VASP's structures and spins, in units of e. They are usually much smaller than formal charges.", "by_the_cell's_charge": {"+3": {"guest": 1.69, "atom_that_it_replaces": 2.89, "nearest_neighbours": [{"element": "C", "count": 4, "mean_charge": -2.13, "in_the_perfect_crystal": -2.89}]}, "+2": {"guest": 1.57, "atom_that_it_replaces": 2.89, "nearest_neighbours": [{"element": "C", "count": 4, "mean_charge": -2.25, "in_the_perfect_crystal": -2.89}]}, "+1": {"guest": 1.43, "atom_that_it_replaces": 2.89, "nearest_neighbours": [{"element": "C", "count": 4, "mean_charge": -2.36, "in_the_perfect_crystal": -2.89}]}, "0": {"guest": 1.23, "atom_that_it_replaces": 2.89, "nearest_neighbours": [{"element": "C", "count": 4, "mean_charge": -2.45, "in_the_perfect_crystal": -2.89}]}}}, "second_code": {"method": "Our DFT code repeated the stable states in r²SCAN as single points on VASP's structures and spins, with its own PAW files and its own energies of the elements. It then searched each for a lower electronic state, with the spin free and the atoms held. The structures, the band edges, any change in a larger supercell and any hydrogen-like estimate are taken from the first calculation, so those aren't checked.", "levels_above_valence_band": {"(+3/+2)": {"VASP_eV": 0.05, "dft_eV": 0.1, "difference_as_percent_of_the_gap": 1.9}, "(+2/+1)": {"VASP_eV": 0.48, "dft_eV": 0.52, "difference_as_percent_of_the_gap": 1.9}, "(+1/0)": {"VASP_eV": 2.22, "dft_eV": 2.25, "difference_as_percent_of_the_gap": 1.4}}, "formation_energy_from_the_elements_in_mid_gap": {"VASP_eV": 4.01, "dft_eV": 3.87, "difference_as_percent": -3.6}, "search_by_charge": {"+3": "It found no state more than 0.05 eV lower.", "+2": "It found no state more than 0.05 eV lower.", "+1": "It found no state more than 0.05 eV lower.", "0": "It found no state more than 0.05 eV lower."}}, "g0w0": {"method": "Our DFT code ran G₀W₀ from r²SCAN, without spin–orbit coupling, on the host's own cell, with a k-mesh of 6×6×6, and on the defect's closed shells, with the supercell's 72 sites and one k-point. A closed shell's quasiparticle gives the level with the atoms held, and our own code corrects that for the cell's size, taking its charge as a point. VASP's energy of the relaxation that follows is added where an electron leaves, and subtracted where one arrives. A level that takes several electrons at once is the mean of its steps. These levels weren't converged in the cell's size or checked against measurements, and a d or f level can depend strongly on the functional from which G₀W₀ starts.", "host's_gap_eV": 2.59, "levels": {"(+3/+2)": {"r²SCAN's_level_as_percent_of_HSE06's_gap": 2, "G₀W₀'s_level_above_its_valence_band_eV": -0.02, "as_percent_of_its_gap": -1, "steps": [{"from_charge": 3, "to_charge": 2, "G₀W₀'s_level_with_the_atoms_held_eV": 0.14, "r²SCAN's_relaxation_energy_eV": 0.28, "change_in_a_larger_supercell_eV": 0.12}]}}}}, "HSE06": {"method": {"name": "HSE06 supercell at one k-point, with the atoms relaxed from where r²SCAN left them after a search in PBEsol, and corrected for its size, with r²SCAN's changes of energy in a larger supercell of 144 atoms", "program": "Our DFT code, after the semilocal runs in VASP 6.6.1, with our own scripts for the search, the relaxations and the size correction", "known_error": "As it's run here, against 33 measured levels of 4d and 5d metals on a site (21 in Si or Ge), this method was 0.12 eV off on average, or 10% of the gap (32% at worst), and mostly too high, where guessing mid-gap is 26% off. Any that it didn't find in the gap (6) count as at its edge. That passed our mark. The tests of the method as it's run here weren't blind: the calculation, and our rules for which values count, were refined after results on those cases had been seen, though nothing was fitted to them."}, "values": {"host_band_gap_eV": 2.23, "stable_charges": [2, 1, 0], "transition_levels": [{"charges": "+2/+1", "above_valence_band_eV": 0.32, "below_conduction_band_eV": 1.91}, {"charges": "+1/0", "above_valence_band_eV": 2.07, "below_conduction_band_eV": 0.16}]}}, "DD-RSH-CAM": {"method": {"name": "DD-RSH-CAM supercell at one k-point, with the atoms relaxed from where r²SCAN left them after a search in PBEsol, and corrected for its size, with r²SCAN's changes of energy in a larger supercell of 144 atoms", "program": "Our DFT code, after the semilocal runs in VASP 6.6.1, with our own scripts for the search, the relaxations and the size correction", "known_error": "As it's run here, against 31 measured levels of 4d and 5d metals on a site (21 in Si or Ge), this method was 0.17 eV off on average, or 13% of the gap (32% at worst), and mostly too high, where guessing mid-gap is 25% off. Any that it didn't find in the gap (6) count as at its edge. That passed our mark. It gave no value for 2 more. The tests of the method as it's run here weren't blind: the calculation, and our rules for which values count, were refined after results on those cases had been seen, though nothing was fitted to them."}, "values": {"host_band_gap_eV": 2.44, "stable_charges": [2, 1, 0], "transition_levels": [{"charges": "+2/+1", "above_valence_band_eV": 0.34, "below_conduction_band_eV": 2.1}, {"charges": "+1/0", "above_valence_band_eV": 2.23, "below_conduction_band_eV": 0.22}], "capture_of_a_carrier": {"charge_before": 2, "captures": "electron", "zero_phonon_line_eV": 2.1, "relaxation_energy_eV": 0.35, "mean_phonon_energy_meV": 99, "huang_rhys_factor": 3.6, "classical_barrier_to_nonradiative_capture_eV": 2.16, "emission_peak_if_radiative_eV": 1.75, "emission_width_at_300_K_eV": 0.45}}}}, "formation_energy_from_the_elements_in_mid_gap": {"about": "The guest comes from its element at 0 K, and any atom that it replaces returns to its own, so no compound limits their chemical potentials. The Fermi level is in the middle of HSE06's gap, and each method has its own lowest charge there. The elements have r²SCAN's structures and magnetic orders in each method, but for weak moments and moves worth under 0.05 eV, and any change that r²SCAN found in a larger supercell is added in each. Unless it's noted otherwise, the r²SCAN and rev-vdW-DF2 values are VASP's, shifted by our DFT code's difference from it on single points in r²SCAN. The HSE06 value comes from the same code and supercells as its levels, with no dispersion forces. The rev-vdW-DF2 value comes from single points in VASP on r²SCAN's structures and spins, at each charge within 0.5 eV of the lowest in r²SCAN. HSE06's and rev-vdW-DF2's formation energies haven't been checked against measurements. HSE06's value rests on elemental Re, and a hybrid is poorly suited to a metal with partly filled d bands.", "r²SCAN": {"program": "VASP, shifted towards our DFT code", "charge": 1, "energy_eV": 3.87}, "HSE06": {"program": "our DFT code", "charge": 1, "energy_eV": 4.05, "by_charge_with_fermi_level_at_valence_band_top_eV": {"+2": 2.62, "+1": 2.94, "0": 5.01}}, "rev-vdW-DF2": {"program": "VASP, shifted towards our DFT code", "charge": 1, "energy_eV": 4.18}, "agreement": {"on_the_sign": "they agree", "spread_eV": 0.31, "spread_as_percent_of_the_mean_size": 8}}, "explaining_quantities": {"about": "These are for the first supercell, and the charges that came out stable, except those whose energy is only an estimate. Each functional relaxes from the last one's structure, and stops once it's predicted to gain under 8 meV more (16 in r²SCAN, after its first step), so distances may be a few hundredths of an Å off its own minimum, or still the last one's. One k-point can split bonds that should be equal, by as much as 6% for a soft centre in a narrow gap, and so a splitting of that size doesn't show a real distortion. A guest's move off its site may be false too. Orbitals are Kohn–Sham ones at the supercell's one k-point, which misses the band edges, and count from that functional's own valence-band top with no correction for the cell's charge, so they aren't transition levels. The nearest atoms needn't all be bonded.", "host_band_edges_on_r²SCAN's_structure_with_the_mean_potentials_aligned": {"r²SCAN": {"valence_band_top_eV": 0.0, "conduction_band_bottom_eV": 1.72}, "HSE06": {"valence_band_top_eV": -0.49, "conduction_band_bottom_eV": 1.74}}, "host_static_permittivity_in_r²SCAN_principal_values": [9.9, 9.9, 9.9], "r²SCAN": {"moments_and_shares": "within VASP's atomic spheres", "nearest_atoms_of_the_replaced_atom_Å": {"C": [1.89, 1.89, 1.89, 1.89]}, "by_charge": {"+3": {"no_atom_moved_in_this_functional": true, "nearest_atoms_Å": {"C": [1.92, 1.92, 1.92, 1.92]}, "guest_off_its_site_Å": 0.01, "largest_move_of_a_host_atom_Å": 0.08, "the_cell's_moment_μB": 0, "highest_filled_orbital": {"eV": -0.4, "percent_on_the_guest": 3}, "lowest_empty_orbital": {"eV": 0.48, "percent_on_the_guest": 62}}, "+2": {"no_atom_moved_in_this_functional": true, "nearest_atoms_Å": {"C": [1.94, 1.94, 1.95, 1.95]}, "guest_off_its_site_Å": 0.0, "largest_move_of_a_host_atom_Å": 0.07, "the_cell's_moment_μB": 1, "moment_on_the_guest_μB": 0.78, "highest_filled_orbital": {"eV": 0.22, "percent_on_the_guest": 60}, "lowest_empty_orbital": {"eV": 0.59, "percent_on_the_guest": 62}}, "+1": {"no_atom_moved_in_this_functional": true, "nearest_atoms_Å": {"C": [1.97, 1.98, 1.98, 1.98]}, "guest_off_its_site_Å": 0.01, "largest_move_of_a_host_atom_Å": 0.1, "the_cell's_moment_μB": 2, "moment_on_the_guest_μB": 1.52, "highest_filled_orbital": {"eV": 0.39, "percent_on_the_guest": 61}, "lowest_empty_orbital": {"eV": 1.9, "percent_on_the_guest": 74}}, "0": {"nearest_atoms_Å": {"C": [1.98, 1.99, 2.04, 2.05]}, "guest_off_its_site_Å": 0.08, "largest_move_of_a_host_atom_Å": 0.15, "the_cell's_moment_μB": 1, "moment_on_the_guest_μB": 0.88, "highest_filled_orbital": {"eV": 1.75, "percent_on_the_guest": 74}, "lowest_empty_orbital": {"eV": 2.21, "percent_on_the_guest": 65}}}}, "HSE06": {"moments_and_shares": "Hirshfeld's and Voronoi's, in our DFT code", "nearest_atoms_of_the_replaced_atom_Å": {"C": [1.89, 1.89, 1.89, 1.89]}, "by_charge": {"+2": {"nearest_atoms_Å": {"C": [1.93, 1.93, 1.93, 1.93]}, "guest_off_its_site_Å": 0.0, "largest_move_of_a_host_atom_Å": 0.07, "the_cell's_moment_μB": 1, "moment_on_the_guest_μB": 0.68, "highest_filled_orbital": {"eV": 0.11, "percent_on_the_guest": 38}, "lowest_empty_orbital": {"eV": 1.31, "percent_on_the_guest": 43}}, "+1": {"no_atom_moved_in_this_functional": true, "nearest_atoms_Å": {"C": [1.97, 1.98, 1.98, 1.98]}, "guest_off_its_site_Å": 0.01, "largest_move_of_a_host_atom_Å": 0.1, "the_cell's_moment_μB": 2, "moment_on_the_guest_μB": 1.39, "highest_filled_orbital": {"eV": 0.27, "percent_on_the_guest": 39}, "lowest_empty_orbital": {"eV": 2.59, "percent_on_the_guest": 13}}, "0": {"nearest_atoms_Å": {"C": [1.97, 1.98, 2.02, 2.03]}, "guest_off_its_site_Å": 0.08, "largest_move_of_a_host_atom_Å": 0.13, "the_cell's_moment_μB": 1, "moment_on_the_guest_μB": 0.74, "highest_filled_orbital": {"eV": 1.69, "percent_on_the_guest": 51}, "lowest_empty_orbital": {"eV": 2.78, "percent_on_the_guest": 9}}}}, "DD-RSH-CAM": {"moments_and_shares": "Hirshfeld's and Voronoi's, in our DFT code", "nearest_atoms_of_the_replaced_atom_Å": {"C": [1.89, 1.89, 1.89, 1.89]}, "by_charge": {"+2": {"nearest_atoms_Å": {"C": [1.93, 1.93, 1.93, 1.93]}, "guest_off_its_site_Å": 0.01, "largest_move_of_a_host_atom_Å": 0.07, "the_cell's_moment_μB": 1, "moment_on_the_guest_μB": 0.71, "highest_filled_orbital": {"eV": -0.02, "percent_on_the_guest": 35}, "lowest_empty_orbital": {"eV": 1.55, "percent_on_the_guest": 42}}, "+1": {"no_atom_moved_in_this_functional": true, "nearest_atoms_Å": {"C": [1.97, 1.98, 1.98, 1.98]}, "guest_off_its_site_Å": 0.01, "largest_move_of_a_host_atom_Å": 0.1, "the_cell's_moment_μB": 2, "moment_on_the_guest_μB": 1.43, "highest_filled_orbital": {"eV": 0.11, "percent_on_the_guest": 34}, "lowest_empty_orbital": {"eV": 2.85, "percent_on_the_guest": 12}}, "0": {"nearest_atoms_Å": {"C": [1.97, 1.98, 2.02, 2.03]}, "guest_off_its_site_Å": 0.07, "largest_move_of_a_host_atom_Å": 0.13, "the_cell's_moment_μB": 1, "moment_on_the_guest_μB": 0.77, "highest_filled_orbital": {"eV": 1.64, "percent_on_the_guest": 51}, "lowest_empty_orbital": {"eV": 3.03, "percent_on_the_guest": 8}}}}}, "structure": {"host": {"relaxed_in": "r²SCAN", "relaxed_by": "our DFT code", "cell": {"a": 4.357}, "sites": [["Si", "4a", 0, 0, 0], ["C", "4c", 0.25, 0.25, 0.25]], "starting_structure": "a measured one from the Crystallography Open Database"}, "defect_in_r²SCAN": {"supercell_vectors_Å": [[0.0, -4.357, 8.713], [8.713, 0.0, 4.357], [-4.357, 8.713, 0.0]], "the_16_nearest_atoms_from_the_guest_by_charge_Å": {"+3": [["C", -1.11, 1.1, -1.11], ["C", 1.11, 1.11, 1.1], ["C", -1.1, -1.11, 1.11], ["C", 1.1, -1.11, -1.1], ["Si", -0.05, 2.22, 2.22], ["Si", 2.22, 0.04, -2.22], ["Si", 2.22, -0.04, 2.22], ["Si", 2.22, 2.22, -0.05], ["Si", -2.23, 0.04, 2.22], ["Si", -2.23, 2.22, 0.04], ["Si", -2.22, -2.23, -0.05], ["Si", 0.04, -2.23, 2.22], ["Si", 2.22, -2.23, 0.04], ["Si", 0.04, 2.22, -2.23], ["Si", -0.05, -2.23, -2.23], ["Si", -2.23, -0.05, -2.23]], "+2": [["C", 1.14, -1.1, -1.12], ["C", -1.14, -1.1, 1.13], ["C", 1.14, 1.1, 1.13], ["C", -1.14, 1.1, -1.13], ["Si", -0.03, 2.21, 2.21], ["Si", 2.21, 2.21, -0.03], ["Si", 0.02, 2.21, -2.21], ["Si", -0.04, -2.21, -2.21], ["Si", 0.02, -2.21, 2.21], ["Si", 2.21, -2.22, 0.03], ["Si", -2.22, 2.21, 0.03], ["Si", -2.21, -2.21, -0.03], ["Si", 2.21, 0.03, -2.22], ["Si", 2.22, -0.03, 2.22], ["Si", -2.22, 0.03, 2.22], ["Si", -2.23, -0.03, -2.22]], "+1": [["C", 1.13, -1.14, -1.14], ["C", -1.14, -1.14, 1.14], ["C", 1.14, 1.15, 1.14], ["C", -1.15, 1.14, -1.14], ["Si", 2.2, 0.01, -2.21], ["Si", 2.2, 2.21, -0.02], ["Si", 2.2, -0.01, 2.21], ["Si", -0.02, 2.21, 2.2], ["Si", 2.2, -2.21, 0.02], ["Si", -2.21, 0.02, 2.2], ["Si", 0.01, -2.21, 2.21], ["Si", -0.03, -2.21, -2.21], ["Si", 0.01, 2.21, -2.21], ["Si", -2.21, -2.21, -0.02], ["Si", -2.21, 2.21, 0.01], ["Si", -2.21, -0.02, -2.21]], "0": [["C", 1.16, -1.09, -1.18], ["C", -1.18, -1.08, 1.18], ["C", 1.14, 1.24, 1.15], ["C", -1.16, 1.23, -1.15], ["Si", 2.2, -2.13, 0.01], ["Si", -2.22, -2.12, 0.0], ["Si", -0.02, -2.13, -2.21], ["Si", -0.01, -2.12, 2.22], ["Si", 2.2, 0.09, 2.21], ["Si", 2.19, 0.09, -2.22], ["Si", -2.22, 0.08, -2.2], ["Si", -2.22, 0.09, 2.21], ["Si", 2.17, 2.28, 0.0], ["Si", -0.01, 2.29, 2.19], ["Si", -0.01, 2.29, -2.19], ["Si", -2.2, 2.28, 0.0]]}}}, "notes": {"on all the methods": ["Charges from +3 to −3 were calculated, in a supercell of 72 atoms whose images lie 9.7 Å apart. There, at one mean-value k-point, away from Γ, VASP relaxed 42 defect structures with PBEsol, and then, with r²SCAN, the best at each charge that the defect held. A relaxation stops, often at its first step in the second functional, once it is predicted to gain under 4 meV more in the first or 8 meV in the second (16 after its first step), and that gain is counted. One that runs out of steps may have up to 50 meV left. The size correction (after Kumagai and Oba) uses a static permittivity of 9.9. Of the structures in PBEsol, 16 began from random distortions, at charges of +3, +2, +1 and 0. Where PBEsol left other forms near the best there, the lowest few were relaxed in r²SCAN too. That stage found no clearly lower state that is counted.", "Only the nearest neighbours are listed, so longer bonds may be left out.", "Every value leaves out spin–orbit coupling, which in r²SCAN hardly changes the host's gap. It is strong in the 5d shell of Re, so any level or spin that involves that shell is less sure.", "The host was relaxed with its symmetry kept. On a coarser k-mesh that both codes took, VASP's gap with the supercell's PAW files differs from our DFT code's in HSE06 by +0.004 eV (+0.2%), and in DD-RSH-CAM by +0.025 eV (+1.0%).", "DD-RSH-CAM's share of exact exchange comes from the electronic permittivity in r²SCAN, and wasn't made self-consistent. Fitted to the screening in the random-phase approximation on r²SCAN's bands, its inverse range is 1.45 Å⁻¹.", "The search can still miss a lower structure. In 91 settled defects of a random sample, twelve further random starting structures at each charge that they held lowered the least energy at some Fermi level by over 0.1 eV in 11, in r²SCAN's first supercell. The median of those falls was 0.4 eV (17% of the gap), and the largest 1.9 eV. Counting unstable charges too, 27 of 424 states fell by over 0.1 eV. This record's values include no such further random structures.", "To scale any error here, 0.1 eV is 4.5% of this crystal's gap in HSE06. The tests and other runs of ours that the methods' notes cite mostly used earlier builds of the programs."], "on r²SCAN": ["Aligned by the mean electrostatic potential, HSE06's valence-band top lies 0.49 eV below r²SCAN's, and its conduction-band bottom 0.01 eV above r²SCAN's, whose gap is 1.72 eV with the supercell's settings. Unless it is said below, a deep level stays put while those edges move, so its depth changes by that edge's shift.", "With r²SCAN, VASP also relaxed the states that are stable or nearly so in a larger supercell, of 144 atoms whose images lie 12.7 Å apart, and corrected them likewise. That changed their energies by −0.22 eV at +3, −0.10 eV at +2, −0.02 eV at +1 and +0.07 eV at 0. The results include those changes, while the structures and the relaxation that follows a capture are the first cell's. Any other charge takes the change of the nearest one that was repeated. Counting from the valence-band top, the first cell alone gave (+2/+1) at 0.39 eV; (+1/0) at 2.14 eV. A still larger cell might move (+3/+2) by up to as much again, either way.", "At a charge of +3, it has 4 C at 1.92 Å, where Si had 4 C at 1.89 Å. At a charge of +2, with one unpaired electron and 81% of the atoms' spin on one Re, it has 4 C at 1.95 Å, where Si had 4 C at 1.89 Å. At a charge of +1, with two unpaired electrons and 84% of the atoms' spin on one Re, it has 4 C at 1.98 Å, where Si had 4 C at 1.89 Å. At a charge of 0, with one unpaired electron and 85% of the atoms' spin on one Re, it has 4 C at 1.98 to 2.05 Å, where Si had 4 C at 1.89 Å.", "At a charge of +2 the defect can capture an electron from the conduction-band bottom, which frees 1.75 eV. The atoms then move, by 0.5 amu^½ Å in mass-weighted distance, and give 0.32 eV to phonons, so the emission peaks at 1.43 eV. Of that relaxation, 0.10 eV is the correction for the cell's size, mostly for the ions' polarisation beyond it. The motion and its forces are only those within the cell. By the forces that set off that motion, the phonons' mean energy is 96 meV, and so the Huang–Rhys factor is 3.3. That makes the band 0.41 eV wide at half its height in the cold, and 0.42 eV at 300 K. The two states' parabolas cross 1.6 eV up, which is the classical barrier to capture without light. Any error in HSE06's gap passes into these energies. Stiff modes rule the phonons' mean energy, so the Huang–Rhys factor is a lower bound. This isn't the light of a transition within Re's own d or f shells, which wasn't calculated. In our tests of an earlier version of this method in GaN, emission peaks were 0.15 to 0.9 eV too low, or 4 to 26% of its gap.", "Where Re has a partly filled d or f shell, its levels are less sure, since r²SCAN misplaces such a shell. That near the valence-band top, and at so high a charge, (+3/+2) may not lie in the gap at all, given the error of the correction for the cell's size.", "With the Fermi level at the valence-band top, the formation energy is 10.58 eV at a charge of −2 and 14.29 eV at −3. By these runs those charges are never stable, and in a larger cell the defect may not keep them.", "The size correction reaches 1.8 eV in the first supercell, so the energy at a charge of +3 is less sure. The level (+3/+2) lies inside r²SCAN's own valence band, and would leave the gap if it moved with that edge to HSE06's. The level (+2/+1) lies inside r²SCAN's own valence band, and would leave the gap if it moved with that edge to HSE06's.", "The chemical potentials rest on energies at 0 K in r²SCAN, by our DFT code, of the elements, the host and any competing phases, each relaxed within its symmetry and searched for lower magnetic states in small cells. Those phases were picked from lists of known and predicted crystals by earlier calculations and learned potentials' estimates, so one may have been missed. Unmeasured cells that seem to be only the host with a little of the guest weren't counted."], "on HSE06": ["Our DFT code then relaxed the perfect cell and eight of the defect's structures in HSE06, on the same lattice. The perfect cell's atoms hardly moved. The valence-band top is the perfect cell's highest level, moved by HSE06's step from its k-point to the true top, and the gap of 2.2 eV is HSE06's by our DFT code.", "At each structure's end our DFT code searched for a lower electronic state, with the net spin free. The atoms were held in that search, so it can miss a state that is lower only once they have moved. For the states that count it found none more than 0.03 eV lower.", "With r²SCAN, VASP also relaxed the states that are stable or nearly so in a larger supercell, of 144 atoms whose images lie 12.7 Å apart, and corrected them likewise. That changed their energies by −0.22 eV at +3, −0.10 eV at +2, −0.02 eV at +1 and +0.07 eV at 0. HSE06 wasn't run in that cell, and its energies at those charges are given the same changes. A still larger cell might move a level by up to as much again, either way. Any other charge takes the change of the nearest one that was repeated.", "No negative state was found to be stable in the gap.", "Counting from the valence-band top, the study from r²SCAN's energies, in the same gap, has (+3/+2) at 0.05 eV; (+2/+1) at 0.48 eV; (+1/0) at 2.22 eV.", "At a charge of +2, with one unpaired electron and 68% of the atoms' spin on one Re, it has 4 C at 1.93 Å, where Si had 4 C at 1.89 Å. At a charge of +1, with two unpaired electrons and 69% of the atoms' spin on one Re, it has 4 C at 1.98 Å, where Si had 4 C at 1.89 Å. At a charge of 0, with one unpaired electron and 74% of the atoms' spin on one Re, it has 4 C at 1.97 to 2.03 Å, where Si had 4 C at 1.89 Å.", "The defect's own relaxation in HSE06 gained 0.03 eV at +3, 0.01 eV at +2, 0.00 eV at +1, 0.01 eV at 0, 0.01 eV at −1, 0.01 eV at −2 and 0.02 eV at −3.", "Of that relaxation, 0.10 eV is the correction for the cell's size, mostly for the ions' polarisation beyond it. The motion and its forces are only those within the cell. By the forces that set off that motion, the phonons' mean energy is 99 meV, and so the Huang–Rhys factor is 3.5. That makes the band 0.44 eV wide at half its height in the cold, and 0.45 eV at 300 K. The two states' parabolas cross 1.8 eV up, which is the classical barrier to capture without light. Any error in HSE06's gap passes into these energies. Stiff modes rule the phonons' mean energy, so the Huang–Rhys factor is a lower bound. This isn't the light of a transition within Re's own d or f shells, which wasn't calculated. This hybrid's light, as it's calculated here, wasn't checked against measurement.", "Where Re has a partly filled d or f shell, its levels are less sure, since its starting structures and spins come from semilocal functionals, and a hybrid too can misplace such a shell."], "on DD-RSH-CAM": ["Our DFT code then relaxed the perfect cell and eight of the defect's structures in DD-RSH-CAM, on the same lattice. The perfect cell's atoms hardly moved. The valence-band top is the perfect cell's highest level, moved by DD-RSH-CAM's step from its k-point to the true top, and the gap of 2.4 eV is DD-RSH-CAM's by our DFT code. DD-RSH-CAM's share of exact exchange falls from 100% at short range to 15% at long range, which is the inverse of the crystal's electronic permittivity, and is half way between at 0.3 Å.", "At each structure's end our DFT code searched for a lower electronic state, with the net spin free. The atoms were held in that search, so it can miss a state that is lower only once they have moved. For the states that count it found none more than 0.03 eV lower.", "With r²SCAN, VASP also relaxed the states that are stable or nearly so in a larger supercell, of 144 atoms whose images lie 12.7 Å apart, and corrected them likewise. That changed their energies by −0.22 eV at +3, −0.10 eV at +2, −0.02 eV at +1 and +0.07 eV at 0. DD-RSH-CAM wasn't run in that cell, and its energies at those charges are given the same changes. A still larger cell might move a level by up to as much again, either way. Any other charge takes the change of the nearest one that was repeated.", "As the Fermi level rises through the gap, the defect's charge goes from +2 to +1, then 0. (+2/+1) lies 0.34 eV above the valence-band top and 2.10 eV below the conduction-band bottom. (+1/0) lies 2.23 eV above the valence-band top and 0.22 eV below the conduction-band bottom. No negative state was found to be stable in the gap (though the crossing (0/−1) lies only 0.46 eV inside the conduction band).", "Counting from the valence-band top, the study from r²SCAN's energies, in HSE06's gap of 2.2 eV, has (+3/+2) at 0.05 eV; (+2/+1) at 0.48 eV; (+1/0) at 2.22 eV. That puts (+3/+2) 2.17 eV, (+2/+1) 1.75 eV and (+1/0) 0.01 eV below HSE06's conduction-band bottom.", "At a charge of +2, with one unpaired electron and 71% of the atoms' spin on one Re, it has 4 C at 1.93 Å, where Si had 4 C at 1.89 Å. At a charge of +1, with two unpaired electrons and 71% of the atoms' spin on one Re, it has 4 C at 1.98 Å, where Si had 4 C at 1.89 Å. At a charge of 0, with one unpaired electron and 76% of the atoms' spin on one Re, it has 4 C at 1.97 to 2.03 Å, where Si had 4 C at 1.89 Å.", "The defect's own relaxation in DD-RSH-CAM gained 0.03 eV at +3, 0.01 eV at +2, 0.00 eV at +1, 0.01 eV at 0, 0.02 eV at −1, 0.03 eV at −2 and 0.03 eV at −3.", "At a charge of +2 the defect can capture an electron from the conduction-band bottom, which frees 2.10 eV. The atoms then move, by 0.6 amu^½ Å in mass-weighted distance, and give 0.35 eV to phonons, so the emission peaks at 1.75 eV. Of that relaxation, 0.10 eV is the correction for the cell's size, mostly for the ions' polarisation beyond it. The motion and its forces are only those within the cell. By the forces that set off that motion, the phonons' mean energy is 99 meV, and so the Huang–Rhys factor is 3.6. That makes the band 0.44 eV wide at half its height in the cold, and 0.45 eV at 300 K. The two states' parabolas cross 2.2 eV up, which is the classical barrier to capture without light. Any error in DD-RSH-CAM's gap passes into these energies. Stiff modes rule the phonons' mean energy, so the Huang–Rhys factor is a lower bound. This isn't the light of a transition within Re's own d or f shells, which wasn't calculated. This hybrid's light, as it's calculated here, wasn't checked against measurement.", "Where Re has a partly filled d or f shell, its levels are less sure, since its starting structures and spins come from semilocal functionals, and a hybrid too can misplace such a shell."]}, "run_times": ["HSE06 single point, with a search for lower states, in our DFT code, 2 runs (72 atoms): 85 to 171 s each on 8 vCPUs (AMD EPYC).", "HSE06 relaxation, with a search for lower states, in our DFT code, 9 runs (72 atoms): 34 to 740 s each on 8 vCPUs (AMD EPYC, Intel Xeon).", "HSE06 band edges of the host in our DFT code (2 atoms): 5 s on 16 vCPUs (AMD EPYC).", "DD-RSH-CAM single point, with a search for lower states, in our DFT code, 2 runs (72 atoms): 107 to 223 s each on 8 vCPUs (AMD EPYC).", "DD-RSH-CAM relaxation, with a search for lower states, in our DFT code, 9 runs (72 atoms): 48 to 1,711 s each on 8 vCPUs (AMD EPYC, Intel Xeon).", "DD-RSH-CAM band edges of the host in our DFT code (2 atoms): 7 s on 16 vCPUs (AMD EPYC).", "HSE06 single point of a reference in our DFT code, 2 runs (2 atoms): 7 to 100 s each on 8 vCPUs (AMD EPYC, Intel Xeon).", "r²SCAN single point, with a search for lower states, in our DFT code, 5 runs (72 atoms): 24 to 99 s each on 8 vCPUs (AMD EPYC, Intel Xeon).", "r²SCAN single point of a reference in our DFT code, 2 runs (2 atoms): 2 to 13 s each on 8 vCPUs (AMD EPYC, Intel Xeon).", "G₀W₀ of the host in our DFT code (2 atoms): 6 s on 16 vCPUs (AMD EPYC).", "G₀W₀ of a doped supercell in our DFT code (72 atoms): 31 s on 16 vCPUs (Intel Xeon)."]}